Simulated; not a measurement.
{"fragment": "Ni(CH3CH(CH2)CH3)Cl", "formula": "NiC4H9Cl", "abbreviations": {"CH3CH(CH2)CH3": "isobutyl, C4H9"}, "face": "NiAl(110)", "about": "Part of a network of reactions for the thermal atomic layer deposition of NiAl on itself. The slab was cut from the crystal at rev-vdW-DF2's lattice (a = 2.881 Å), and is 6.2 Å thick, with its lowest 50% of atoms held and Al and Ni outermost. In rev-vdW-DF2 it had the lowest surface energy of 8 endings of 5 low-index faces that aren't polar, each in its smallest cell, at chemical potentials midway between those of the film's equilibria with its two neighbouring solids. In rev-vdW-DF2's tests of this slab with Cl, CO and an adatom, a finer k-mesh than the energies' moved an energy of adsorption by up to 0.02 eV (1.2%), a wider cell (where the site was the same) by 0.01 eV (1.1%), and more held layers by 0.04 eV (2.9%), where the percentages are of those energies' mean size.", "method": "Plane-wave PAW DFT. rev-vdW-DF2 made the structures and vibrations, from starts that learned potentials proposed, and r²SCAN+rVV10, optB88-vdW and RPBE are single points on those structures. optB88-vdW is close kin to rev-vdW-DF2, so their agreement shows little, and RPBE has no dispersion, so it binds large fragments too weakly. A star marks what is adsorbed. Each fragment is alone in its cell on a clean face, where a film that grows is crowded and rough. Energies are electronic, with no zero-point energy unless they say so. The slab is Al32Ni32, with its lowest 32 atoms held, in a cell of 0.94 nm² by 25 Å, with a dipole correction. Its k-mesh is 2×2 shifted for structures and 3×3 for energies, which are extrapolated from a Gaussian smearing of 0.2 eV. Each energy had a search for lower electronic states. rev-vdW-DF2's also tested for a magnet, and the other methods have spin only where it found one. Free molecules and solids were relaxed in rev-vdW-DF2 too, in cells and meshes of their own, and each method has one cutoff for them and the slab. Atoms count as bonded within 1.22 times the sum of their covalent radii plus 0.1 Å, and hollows of different stacking aren't told apart. Wavenumbers are with the slab held still, so by the reduced mass the stretch of a bond to one of its atoms is too low, by up to about half where that atom is much the lighter.", "search": "The learned potential PET-MAD relaxed 112 starts, which were made by docking it at random sites. It then tried 96 changes to the lowest. Another learned potential relaxed 144 more starts. DFT relaxed 5 of the proposed structures.", "known_errors": ["Against 9 binding energies of H, O and small molecules on Ru, Rh and Ir, derived from measurements, the mean absolute error was 0.33 eV (29% of the mean size) in rev-vdW-DF2, 0.49 (43%) in r²SCAN+rVV10, 0.33 (29%) in optB88-vdW and 0.29 (25%) in RPBE. In rev-vdW-DF2, all of them were too strong. RPBE's error is mostly that of NH₃ and two alkanes, which it binds too weakly or not at all. In rev-vdW-DF2, 7 differences between them of over 0.2 eV (0.61 on average) were 25% off, and 100% had the right sign. So rev-vdW-DF2 missed our pass mark (0.2 eV and 25%, with differences under 50% off and 85% right in sign). Trends between faces are barely tested. No measured case had a halogen, a precursor or a large ligand, or was on Mo or a compound.", "In all 26 whole reactions that were checked against tabulated enthalpies (of metal halides, carbonyls and RuO₄), all four methods put the way from the gaseous precursor to the film too far uphill, by a mean 1.6 to 1.9 eV a molecule (47% to 57% of the mean size). Their spread doesn't show this error, and how it's shared among the steps is unknown.", "A random 75 early fragments were searched again, about three times as hard and from another seed. In rev-vdW-DF2 that found a state over 0.1 eV lower (3% of a mean formation energy) in 6 of them, by at most 0.8 eV. The larger ones among them had had about 50 to 65 starts on PET-MAD, where later ones have 112."], "first_starts_that_became_something_else_on_PET-MAD": {"Ni(CH3CH(CH2)CH3)* + Cl*": 3, "NiCl* + CH3CH(CH2)CH3*": 2}, "formation_energy_eV": {"reaction": "Ni(solid) + 4 CH4(g) + HCl(g) → Ni(CH3CH(CH2)CH3)Cl* + 4 H2(g)", "rev-vdW-DF2": 1.6, "r²SCAN+rVV10": 1.85, "optB88-vdW": 1.46, "RPBE": 3.12, "range": "1.66 eV, 83% of their mean size (0.39 eV without RPBE)", "signs": "agree"}, "in_rev-vdW-DF2": {"bonded": "Ni to 2 Al and 2 Ni; C to 1 Al; Cl to 1 Al", "bonds_to_the_slab_Å": {"Ni1–Al(s)": [2.39, 2.85], "Ni1–Ni(s)": [2.49, 2.5], "C2–Al(s)": [2.35], "Cl15–Al(s)": [2.34]}, "own_bonds_Å": {"Ni1–C2": 1.94, "C2–C5": 1.53, "C5–C7": 1.53, "C5–C11": 1.53, "Ni1–Cl15": 2.19}, "bader_charge_e": -1.03, "bader_charges_e": {"Ni1": 0.06, "C2": -0.42, "C5": 0.07, "C7": 0.02, "C11": 0.01, "Cl15": -0.7}, "work_function_eV": {"clean": 4.89, "with_it": 4.5}, "d_band_centre_of_the_bonded_atoms_when_clean_eV": -1.53, "largest_move_of_a_slab_atom_Å": 0.11, "poses_and_their_eV_above_it_on_the_structures_mesh": [["Ni to 2 Al and 2 Ni; C to 1 Al; Cl to 1 Al", 0.0], ["Ni to 2 Al and 2 Ni; C to 1 Al; Cl to 1 Al", 0.1], ["Ni to 2 Al and 2 Ni; Cl to 1 Ni", 0.18], ["Ni to 2 Al and 2 Ni; Cl to 1 Ni", 0.28]], "structure_Å": "Ni1 0.00 0.00 1.76; C2 -1.58 0.88 2.45; H3 -2.63 0.77 2.11; H4 -1.46 0.05 3.20; C5 -1.40 2.25 3.11; H6 -1.53 3.02 2.31; C7 -2.50 2.49 4.15; H8 -2.41 3.49 4.59; H9 -2.43 1.75 4.96; H10 -3.50 2.40 3.69; C11 0.00 2.44 3.71; H12 0.10 3.44 4.15; H13 0.19 1.70 4.50; H14 0.79 2.33 2.95; Cl15 1.75 -1.15 2.43; Al(s) -1.42 0.99 0.11; Al(s) 1.88 -1.34 0.10; Ni(s) 1.13 1.09 -0.18; Ni(s) -0.67 -1.44 -0.17"}, "run_times": ["a search for a fragment's poses with the learned potential PET-MAD (79 atoms): 597 s on 16 vCPUs (Intel Xeon).", "relaxations with a learned potential, and not DFT (79 atoms): 31 s on one shared H100.", "rev-vdW-DF2 relaxation of a slab, 6 runs (64 to 79 atoms): 23 to 191 s each on 16 vCPUs (AMD EPYC, Intel Xeon).", "rev-vdW-DF2 single point on a slab, with a search for lower electronic states, 3 runs (64 to 79 atoms): 12 to 260 s each on 16 vCPUs (AMD EPYC, Intel Xeon).", "r²SCAN+rVV10 single point on a slab, with a search for lower electronic states, 2 runs (64 to 79 atoms): 68 to 81 s each on 16 vCPUs (AMD EPYC).", "optB88-vdW single point on a slab, with a search for lower electronic states, 2 runs (64 to 79 atoms): 25 to 123 s each on 16 vCPUs (AMD EPYC, Intel Xeon).", "RPBE single point on a slab, with a search for lower electronic states, 2 runs (64 to 79 atoms): 17 to 26 s each on 16 vCPUs (AMD EPYC).", "rev-vdW-DF2 force constants of an adsorbate by finite differences in the DFT code, 3 runs (79 atoms): 452 to 831 s each on 16 vCPUs (Intel Xeon)."]}